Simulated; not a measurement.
{"formula": "La2Rh2Au", "space_group": "P4/mbm", "property": "Bader charges", "method": {"name": "r²SCAN, with Bader's analysis of the density", "program": "our DFT code", "known_error": "In our tests on over 100 crystals, our DFT code's and VASP's mean charges of an element differed by 0.01 e in the median, and by about 0.3 e at most, in perchlorates, where our DFT code's match a calculation with all the electrons."}, "notes": ["A Bader charge is not an oxidation state: in a salt it's usually smaller, and in an alloy it also counts how the atoms share the space.", "Our own script averages the atoms' charges, and gives any maximum of the density on a bond between two like atoms of a non-metal or metalloid to those atoms.", "Electrons between the atoms, as in an electride, count as an atom's unless the density has a maximum there.", "The values leave out spin–orbit coupling."], "caution": "The crystal's structure or ground state is in some doubt; see the notes after the results.", "values": {"mean_charges_e": {"La": 1.42, "Rh": -0.96, "Au": -0.91}, "mean_basin_volumes_Å3": {"La": 20.6, "Rh": 21.7, "Au": 26.8}}, "structure": {"cell": {"a": 7.555, "c": 3.903}, "sites": [["La", "4g", 0.1758, 0.6758, 0], ["Rh", "4h", 0.3664, 0.8664, 0.5], ["Au", "2b", 0, 0, 0.5]], "relaxed_in": "r²SCAN", "starting_structure": "a calculated one from the Alexandria database"}, "ground_state": {"method": "r²SCAN", "program": "our DFT code", "energy_above_hull_meV_per_atom": 27, "magnetic_order": "none"}, "notes_on_the_results": {"notes": ["The remaining notes are on the crystal's structure and ground state.", "Another structure of this formula, one from Alexandria in space group Cmmm, lies 19 meV per atom below the crystal."]}, "run_times": {"this_property": ["Our DFT code, r²SCAN single point with Bader charges (10 atoms, 400 k-points): 26 s on 4 vCPUs (AMD EPYC)."]}}